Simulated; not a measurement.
{"formula": "Rb2PbCl4F2", "space_group": "C2/m", "property": "Bader charges", "method": {"name": "r²SCAN+rVV10, with Bader's analysis of the density", "program": "our DFT code", "known_error": "In our tests on over 100 crystals, our DFT code's and VASP's mean charges of an element differed by 0.01 e in the median, and by about 0.3 e at most, in perchlorates, where our DFT code's match a calculation with all the electrons."}, "notes": ["A Bader charge is not an oxidation state: in a salt it's usually smaller, and in an alloy it also counts how the atoms share the space.", "Our own script averages the atoms' charges, and gives any maximum of the density on a bond between two like atoms of a non-metal or metalloid to those atoms.", "The values leave out spin–orbit coupling.", "The remaining notes are on the crystal's structure and ground state.", "The gap of a halide in r²SCAN+rVV10 is typically 25 to 35% too narrow, by our tests."], "values": {"mean_charges_e": {"Rb": 0.89, "Pb": 2.02, "Cl": -0.59, "F": -0.72}, "mean_basin_volumes_Å3": {"Rb": 26.8, "Pb": 15.0, "Cl": 30.6, "F": 17.6}}, "structure": {"cell": {"a": 11.386, "b": 7.089, "c": 5.716, "beta": 101.47}, "sites": [["Rb", "4i", 0.3306, 0, 0.6791], ["Pb", "2a", 0, 0, 0], ["Cl", "8j", 0.0987, 0.2549, 0.7997], ["F", "4i", 0.1494, 0, 0.282]], "relaxed_in": "r²SCAN+rVV10", "starting_structure": "a calculated one from the Alexandria database"}, "ground_state": {"method": "r²SCAN+rVV10", "program": "our DFT code", "energy_above_hull_meV_per_atom": 28, "magnetic_order": "none"}, "run_times": {"this_property": ["Our DFT code, r²SCAN+rVV10 single point with Bader charges (9 atoms, 192 k-points): 12 s on 16 vCPUs (Intel Xeon)."]}}